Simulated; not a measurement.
{"formula": "Cs2Sc2ZrSe6", "space_group": "C2/m", "property": "Bader charges", "method": {"name": "r²SCAN+rVV10, with Bader's analysis of the density", "program": "our DFT code", "known_error": "In our tests on over 100 crystals, our DFT code's and VASP's mean charges of an element differed by 0.01 e in the median, and by about 0.3 e at most, in perchlorates, where our DFT code's match a calculation with all the electrons."}, "notes": ["A Bader charge is not an oxidation state: in a salt it's usually smaller, and in an alloy it also counts how the atoms share the space.", "Our own script averages the atoms' charges, and gives any maximum of the density on a bond between two like atoms of a non-metal or metalloid to those atoms.", "The remaining notes are on the crystal's structure and ground state.", "The gap in r²SCAN+rVV10 is typically 20 to 30% too narrow, by our tests."], "values": {"mean_charges_e": {"Cs": 0.8, "Sc": 1.81, "Zr": 2.09, "Se": -1.22}, "mean_basin_volumes_Å3": {"Cs": 36.8, "Sc": 10.8, "Zr": 13.4, "Se": 35.5}}, "structure": {"cell": {"a": 6.764, "b": 11.722, "c": 8.757, "beta": 105.04}, "sites": [["Cs", "4g", 0, 0.1669, 0], ["Sc", "4h", 0, 0.3328, 0.5], ["Zr", "2c", 0, 0, 0.5], ["Se", "4i", 0.2737, 0, 0.3218], ["Se", "8j", 0.227, 0.1645, 0.6785]], "relaxed_in": "r²SCAN+rVV10", "starting_structure": "a calculated one from the Alexandria database"}, "ground_state": {"method": "r²SCAN+rVV10", "program": "our DFT code", "energy_above_hull_meV_per_atom": 0, "magnetic_order": "none"}, "notes_on_the_results": {"notes": ["The basins leave out 4% of the cell, where the density is under 0.001 electrons per bohr³."]}, "run_times": {"this_property": ["Our DFT code, r²SCAN+rVV10 single point with Bader charges (11 atoms, 120 k-points): 19 s on 16 vCPUs (Intel Xeon)."]}}